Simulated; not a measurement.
{"material": "amorphous In₅₉Sn₂₄Ge₁₇ oxide", "family": "amorphous oxide semiconductors", "design": {"base": "In", "second": "Sn", "second_percent": 24, "third": "Ge", "third_percent": 17, "fourth": null, "fourth_percent": 0}, "nominal_atomic_percent": {"Ge": 6.28, "In": 21.81, "O": 63.03, "Sn": 8.87}, "method": "One cell of this glass, which learned potentials quenched from the melt and DFT then relaxed. One cell's values scatter about the glass's. Springs kept the hot anions from pairing. So fast a quench leaves more disorder than a real glass has, and the composition may really crystallise or unmix. VASP then calculated the cells in r²SCAN+rVV10 at one k-point, without spin. A cell counts as relaxed if no force is over 0.15 eV/Å. A learned potential proposes how the ions follow a strain or a field, and directions in which it slides are pinned. That can leave one cell's modulus a fifth too high. The moduli are Voigt's averages, an upper bound. Neighbours are counted within 1.32 times the cation's usual distance to its three nearest anions, and their means are over the cations. The mean bond length averages each kind of bond's median. The formation energy is from the elements' crystals and molecules, whose runs had their own cutoff and k-meshes, with no correction. The electrons' responses are plain r²SCAN's. The spectrum is of independent electrons on a finer mesh, with the empty bands raised by HSE06's shift. Tauc's line is fitted where α is 30,000 to 200,000 per cm, and no gap is given where it ends well below the cells' lowest transitions. The index is at 633 nm, from ε∞ in a finite field, with that spectrum's dispersion.", "check_against_measurements": {"summary": "Against measurements on dense films and bulk glasses of oxides and oxynitrides, this method's mean error, and its root-mean-square error in a change, were: density 1% low and 5% (45 cases); Young's modulus 18% low and 21% (29 cases); index 1% high and 3% (34 cases); dielectric constant κ 3% low and 37% (76 cases); Tauc gap 13% low and 23% (31 cases, and 1 with no value). Over amorphous materials of all sorts, they were 1% high and 2% for 50 bond lengths, and 1% high and 13% for 53 coordination numbers. No formation energy or thermal conductivity was compared.", "properties": {"density": {"bar": "met", "least_change_taken_as_resolved": "12%"}, "Young's modulus": {"bar": "missed, with an error in a change of 21% (23% among films), against a bar of 11% and 64% for predicting no change", "least_change_taken_as_resolved": "26%"}, "refractive index": {"bar": "missed, with an error in a change of 4.1% among films, against a bar of 3.5% and 19% for predicting no change", "least_change_taken_as_resolved": "7%"}, "dielectric constant κ": {"bar": "missed, with an error in a change of 37% (45% among films), against a bar of 15% and 90% for predicting no change", "least_change_taken_as_resolved": "57%"}, "mean bond length": {"bar": "missed, with an error in a change of 2.7% among films, against a bar of 2% and 22% for predicting no change", "least_change_taken_as_resolved": "4%"}, "mean coordination number": {"bar": "missed, with an error in a change of 13% (15% among films), against a bar of 10% and 69% for predicting no change", "least_change_taken_as_resolved": "17%"}}}, "atoms_in_the_cell": {"Ge": 6, "In": 22, "O": 63, "Sn": 9}, "density_g_per_cm3": 6.415, "youngs_modulus_gpa": 105.393, "mean_coordination": 5.595, "mean_bond_length_angstrom": 2.09, "formation_energy_ev_per_atom": -1.773, "bulk_modulus_gpa": 99.183, "shear_modulus_gpa": 39.834, "failures": [], "structure_from_the_learned_potential": {"cubic_cell_side_angstrom": 10.946, "positions_angstrom": {"Ge": [[6.706, 1.459, 3.385], [6.62, 6.366, 2.603], [3.323, 4.739, 10.629], [3.765, 6.901, 1.884], [9.903, 4.909, 7.621], [1.222, 9.779, 6.308]], "In": [[4.124, 7.315, 5.103], [5.495, 1.595, 6.33], [4.637, 4.412, 7.586], [9.903, 2.558, 2.041], [7.612, 6.024, 10.749], [3.854, 2.86, 3.782], [0.032, 5.409, 10.806], [2.4, 2.075, 0.535], [1.983, 1.556, 7.092], [0.993, 8.104, 3.16], [4.283, 9.767, 7.581], [10.371, 8.022, 8.928], [6.565, 4.379, 4.941], [5.884, 3.18, 0.981], [9.758, 7.632, 5.862], [6.641, 9.31, 5.25], [6.918, 6.987, 7.777], [6.071, 9.091, 10.927], [2.371, 7.126, 8.027], [9.518, 2.302, 5.47], [10.828, 0.222, 9.727], [1.301, 0.621, 3.312]], "O": [[2.72, 3.481, 7.494], [6.499, 7.525, 9.741], [4.275, 9.889, 0.699], [2.635, 7.529, 0.71], [2.25, 9.839, 2.447], [7.254, 2.53, 10.576], [7.122, 5.008, 9.068], [3.191, 8.809, 9.132], [4.128, 3.116, 10.772], [2.852, 7.114, 3.396], [7.81, 5.647, 3.843], [0.917, 10.84, 7.765], [3.272, 1.348, 2.409], [5.311, 6.034, 3.788], [9.119, 6.523, 7.601], [4.733, 3.436, 5.584], [0.192, 9.316, 4.897], [9.389, 9.811, 9.125], [6.297, 10.711, 6.85], [1.929, 0.396, 10.384], [5.775, 3.149, 3.025], [5.909, 0.717, 1.747], [9.845, 4.245, 9.241], [0.43, 8.284, 7.155], [1.915, 0.291, 5.313], [6.042, 2.83, 7.897], [0.352, 5.511, 6.781], [10.351, 9.518, 2.513], [7.931, 9.644, 0.939], [6.043, 5.593, 6.553], [3.793, 5.221, 1.327], [3.069, 5.958, 6.401], [4.921, 9.111, 3.993], [5.069, 0.946, 4.258], [1.696, 4.077, 10.762], [9.37, 7.08, 10.475], [5.337, 8.17, 6.649], [9.135, 0.174, 6.076], [7.415, 10.791, 3.83], [8.716, 3.845, 6.835], [8.428, 8.47, 4.458], [0.909, 2.086, 1.889], [10.23, 1.068, 3.777], [3.87, 0.792, 7.432], [0.902, 6.592, 9.353], [2.756, 8.813, 6.352], [2.125, 3.819, 4.135], [8.152, 7.056, 1.842], [6.579, 5.109, 1.302], [5.446, 7.542, 1.671], [7.339, 2.345, 4.94], [3.814, 5.607, 9.206], [0.342, 9.165, 10.758], [8.001, 8.707, 7.042], [10.883, 6.881, 1.701], [9.73, 1.097, 0.299], [8.835, 1.456, 8.473], [9.865, 3.766, 3.828], [7.946, 1.914, 2.111], [10.746, 6.652, 4.307], [6.787, 10.717, 9.697], [0.425, 2.778, 6.356], [9.635, 4.543, 1.205]], "Sn": [[9.674, 5.588, 2.985], [7.832, 3.164, 8.724], [4.353, 10.546, 2.678], [9.34, 10.266, 4.171], [2.401, 9.396, 0.024], [9.576, 8.442, 1.047], [8.08, 10.619, 7.855], [1.722, 4.366, 5.957], [7.765, 0.68, 0.355]]}}, "structure_relaxed_by_dft": {"cubic_cell_side_angstrom": 10.926, "positions_angstrom": {"Ge": [[6.692, 1.45, 3.379], [6.625, 6.38, 2.603], [3.323, 4.748, 10.623], [3.788, 6.862, 1.93], [9.887, 4.887, 7.603], [1.233, 9.772, 6.298]], "In": [[4.116, 7.308, 5.115], [5.468, 1.584, 6.306], [4.624, 4.407, 7.574], [9.884, 2.554, 2.024], [7.612, 5.996, 10.718], [3.816, 2.869, 3.751], [0.035, 5.402, 10.799], [2.409, 2.071, 0.521], [1.978, 1.573, 7.086], [0.996, 8.076, 3.159], [4.298, 9.755, 7.608], [10.339, 8.001, 8.906], [6.536, 4.356, 4.916], [5.882, 3.194, 0.98], [9.755, 7.602, 5.857], [6.632, 9.284, 5.24], [6.906, 6.966, 7.753], [6.048, 9.067, 10.903], [2.379, 7.112, 8.036], [9.499, 2.302, 5.452], [10.82, 0.217, 9.719], [1.286, 0.604, 3.289]], "O": [[2.697, 3.5, 7.494], [6.507, 7.51, 9.719], [4.267, 9.877, 0.697], [2.659, 7.484, 0.734], [2.249, 9.809, 2.436], [7.225, 2.518, 10.539], [7.075, 4.992, 9.043], [3.196, 8.783, 9.141], [4.133, 3.121, 10.729], [2.842, 7.099, 3.423], [7.788, 5.637, 3.854], [0.91, 10.836, 7.755], [3.274, 1.346, 2.384], [5.267, 6.037, 3.742], [9.096, 6.503, 7.6], [4.689, 3.423, 5.564], [0.21, 9.302, 4.877], [9.374, 9.798, 9.113], [6.284, 10.688, 6.832], [1.927, 0.378, 10.382], [5.75, 3.145, 3.023], [5.906, 0.7, 1.736], [9.824, 4.223, 9.227], [0.437, 8.277, 7.143], [1.893, 0.325, 5.3], [6.019, 2.821, 7.866], [0.341, 5.521, 6.752], [10.336, 9.507, 2.51], [7.916, 9.622, 0.926], [6.018, 5.585, 6.515], [3.803, 5.179, 1.362], [3.059, 5.959, 6.398], [4.916, 9.078, 3.982], [5.048, 0.927, 4.244], [1.696, 4.081, 10.763], [9.354, 7.061, 10.457], [5.33, 8.151, 6.659], [9.127, 0.172, 6.065], [7.405, 10.755, 3.814], [8.684, 3.844, 6.806], [8.421, 8.436, 4.451], [0.91, 2.077, 1.869], [10.2, 1.07, 3.76], [3.853, 0.791, 7.42], [0.896, 6.57, 9.333], [2.776, 8.823, 6.35], [2.109, 3.877, 4.1], [8.173, 7.056, 1.868], [6.586, 5.111, 1.308], [5.455, 7.539, 1.651], [7.318, 2.328, 4.936], [3.816, 5.622, 9.197], [0.34, 9.133, 10.747], [8.001, 8.686, 7.033], [10.879, 6.86, 1.696], [9.698, 1.088, 0.293], [8.817, 1.459, 8.436], [9.85, 3.762, 3.816], [7.921, 1.932, 2.103], [10.735, 6.624, 4.299], [6.76, 10.692, 9.659], [0.416, 2.793, 6.347], [9.591, 4.533, 1.191]], "Sn": [[9.647, 5.58, 2.974], [7.805, 3.156, 8.695], [4.351, 10.518, 2.669], [9.328, 10.24, 4.172], [2.397, 9.355, 0.054], [9.567, 8.43, 1.04], [8.066, 10.598, 7.841], [1.714, 4.376, 5.937], [7.732, 0.676, 0.35]]}}, "run_times": ["melt and quench on the learned potential PET-MAD-S 1.6 (with VASP's single points, to correct its pressure), 6 runs (100 to 103 atoms): 3,694 to 6,285 s each on 16 vCPUs (AMD EPYC).", "r²SCAN+rVV10 relaxation in VASP, 6 runs (100 to 103 atoms): 901 to 4,891 s each on 16 vCPUs (AMD EPYC, Intel Xeon).", "r²SCAN response to a field in VASP, 4 runs (100 to 103 atoms): 1,333 to 3,189 s each on 16 vCPUs (AMD EPYC, Intel Xeon).", "r²SCAN+rVV10 force constants in VASP, 4 runs (100 to 103 atoms): 1,565 to 2,499 s each on 16 vCPUs (AMD EPYC, Intel Xeon).", "r²SCAN+rVV10 elastic constants in VASP, 6 runs (100 to 103 atoms): 2,161 to 4,034 s each on 16 vCPUs (AMD EPYC, Intel Xeon).", "HSE06 levels in VASP, 4 runs (100 to 103 atoms): 205 to 426 s each on 16 vCPUs (AMD EPYC, Intel Xeon).", "r²SCAN optical spectrum in VASP, 4 runs (100 to 103 atoms): 1,876 to 3,434 s each on 16 vCPUs (AMD EPYC)."]}